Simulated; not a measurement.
{"formula": "La2Pd3SnGe4", "space_group": "P-4m2", "property": "Bader charges", "method": {"name": "r²SCAN, with Bader's analysis of the density", "program": "our DFT code", "known_error": "In our tests on over 100 crystals, our DFT code's and VASP's mean charges of an element differed by 0.01 e in the median, and by about 0.3 e at most, in perchlorates, where our DFT code's match a calculation with all the electrons."}, "notes": ["Sites are numbered by element in the order of the structure's list, and are given only where an element's atoms differ by 0.05 e or more.", "A Bader charge is not an oxidation state: in a salt it's usually smaller, and in an alloy it also counts how the atoms share the space.", "Our own script averages the atoms' charges, and gives any maximum of the density on a bond between two like atoms of a non-metal or metalloid to those atoms.", "Electrons between the atoms, as in an electride, count as an atom's unless the density has a maximum there.", "The values leave out spin–orbit coupling."], "structure": {"cell": {"a": 4.385, "c": 10.661}, "sites": [["La", "2g", 0, 0.5, 0.2664], ["Pd", "1a", 0, 0, 0], ["Pd", "2g", 0, 0.5, 0.6183], ["Sn", "1b", 0.5, 0.5, 0], ["Ge", "1c", 0.5, 0.5, 0.5], ["Ge", "1d", 0, 0, 0.5], ["Ge", "2g", 0, 0.5, 0.8479]], "relaxed_in": "r²SCAN", "starting_structure": "a calculated one from the Alexandria database"}, "values": {"mean_charges_e": {"La": 1.57, "Pd": -0.78, "Sn": 0.13, "Ge": -0.23}, "charges_of_unlike_sites_e": {"Pd1": -0.64, "Pd2": -0.86, "Ge1": -0.06, "Ge2": -0.04, "Ge3": -0.41}, "mean_basin_volumes_Å3": {"La": 22.3, "Pd": 20.7, "Sn": 22.5, "Ge": 18.9}}, "ground_state": {"method": "r²SCAN", "program": "our DFT code", "energy_above_hull_meV_per_atom": 50, "magnetic_order": "none"}, "run_times": {"this_property": ["Our DFT code, r²SCAN single point with Bader charges (10 atoms, 432 k-points): 38 s on 4 vCPUs (AMD EPYC)."]}}